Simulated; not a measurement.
{"formula": "Li4Ni3Co3Sn2O16", "space_group": "Cm", "property": "relaxed structure and formation energy", "method": {"name": "r²SCAN+U (U = 2.4 eV on Ni and 2.3 eV on Co)", "program": "dft", "known_error": "On oxides and halides with a U in our tests, it missed measured formation enthalpies by 0.03 eV per atom and volumes by 1% on average. Its competing phases and elements may have used any of our builds. Put on one zero, their energies agreed within 0.13 meV per atom in nine of ten, but about one magnetic run in fifty ended in another state."}, "notes": ["A learned potential took the relaxation's first steps, and DFT finished it. No distortion of lower symmetry was looked for, except any that an order of spins or orbitals brings, so the crystal may be unstable against one.", "The values with spin–orbit coupling rest on a further run, with no atom moved and the spins started along c. All the others leave it out.", "The hull is built from a list of measured and predicted phases of these elements, in the same method. Most of those were relaxed by a learned potential and then loosely by DFT, which in a few left the potential's cell as it was.", "The energies of the metals with a U, and of O₂, F₂ and Cl₂, each have a shift that is fitted to measured formation enthalpies.", "A label such as Li1 counts that element's sites, in the structure's order.", "Our list of phases has no other structure of this formula, so none was compared.", "In our tests on oxides, the gap in r²SCAN with a U missed measured ones by 0.5 eV on average, and was about as often too wide as too narrow.", "r²SCAN+U can choose the wrong magnetic order, or give one to a crystal that really has none."], "caution": "Some of these results are doubtful; see the notes after them.", "values": {"formation_energy_eV_per_atom": -1.511, "energy_above_hull_meV_per_atom": 44, "band_gap_eV": 0.61, "gap_is_direct": false, "least_direct_gap_eV": 0.77, "density_g_per_cm3": 5.41, "volume_Å3_per_atom": 9.57, "magnetic_order": "ferromagnetic", "kind_of_order_is_decided_in_this_method": true, "net_moment_μB_per_formula_unit": 3.0, "formation_energy_with_spin_orbit_eV_per_atom": -1.51, "band_gap_with_spin_orbit_eV": 0.61, "dimensions_of_bonding": 3, "is_polar": true, "nearest_neighbours_Å": {"Li–O": 1.77, "Co–O": 1.87, "Ni–O": 1.87, "Sn–O": 2.02}, "neighbours": {"Li1 and Li2": "4 O at 1.77 to 1.87 Å [LiO₄, with angles of 90 to 125°]", "Li3": "4 O (1 at 1.88, 2 at 1.91 and 1 at 2.14 Å) [LiO₄ tetrahedron, uneven bonds, angles 106 to 112°]", "Li4": "4 O (3 at 1.89 and 1 at 2.03 Å) [LiO₄ tetrahedron]", "Ni1": "6 O (1 at 1.87, 3 at 1.88 and 2 at 1.91 Å) [NiO₆ octahedron, angles 81 to 98°]", "Ni2": "6 O at 1.88 to 2.11 Å [NiO₆ octahedron, uneven bonds, angles 79 to 101°]", "Co1": "6 O (4 at 1.87 and 2 at 1.89 Å) [CoO₆ octahedron, angles 85 to 94°]", "Co2": "6 O at 1.90 to 1.96 Å [CoO₆ octahedron, angles 80 to 100°]", "Sn1 and Sn2": "6 O at 2.02 to 2.15 Å [SnO₆ octahedron, angles 74 to 97°]", "O1": "1 Li at 1.78 Å, 2 Ni at 1.88 Å and 1 Co at 1.89 Å", "O2": "1 Li at 1.77 Å, 1 Ni at 1.88 Å and 2 Co at 1.90 Å", "O3 and O6": "1 Li at 1.84 to 1.88 Å, 2 Co at 1.92 Å and 1 Sn at 2.02 to 2.09 Å", "O4": "2 Ni at 1.88 Å, 1 Co at 1.89 Å and 1 Li at 2.14 Å", "O5 and O8": "1 Li at 1.86 to 1.89 Å, 2 Ni at 1.91 Å and 1 Sn at 2.03 to 2.15 Å", "O7": "1 Ni at 1.87 Å, 2 Co at 1.90 Å and 1 Li at 2.03 Å", "O9, O10, O11 and O12": "1 Co at 1.87 to 1.96 Å, 1 Li at 1.87 to 1.91 Å, 1 Sn at 2.02 to 2.13 Å and 1 Ni at 1.88 to 2.11 Å"}, "shortest_distances_of_other_pairs_Å": {"Li–Co": 2.61, "Li–Ni": 2.69, "Co–Co": 2.79, "Ni–Ni": 2.8, "Ni–Co": 2.83, "Co–Sn": 3.04, "Ni–Sn": 3.08, "Li–Sn": 3.27, "Li–Li": 3.39}, "lowest_mixture_of_other_formulas": [{"formula": "LiNiCoO4", "space_group": "Imma", "share_of_atoms": 0.479, "formation_energy_eV_per_atom": -1.349, "structure_is_from": "the Materials Project"}, {"formula": "SnO2", "space_group": "P4_2/mnm", "share_of_atoms": 0.214, "formation_energy_eV_per_atom": -1.968, "structure_is_from": "the Materials Project"}, {"formula": "LiCoO2", "space_group": "R-3m", "share_of_atoms": 0.155, "formation_energy_eV_per_atom": -1.699, "structure_is_from": "the Materials Project"}, {"formula": "Li2NiO3", "space_group": "C2/m", "share_of_atoms": 0.107, "formation_energy_eV_per_atom": -1.604, "structure_is_from": "the Materials Project"}, {"formula": "Ni7O8", "space_group": "Fm-3m", "share_of_atoms": 0.045, "formation_energy_eV_per_atom": -1.166, "structure_is_from": "our own calculations"}], "energy_above_that_mixture_meV_per_atom": 44}, "structure": {"cell": {"a": 10.024, "b": 5.654, "c": 9.464, "beta": 91.47}, "sites": [["Li", "2a", 0, 0, 0], ["Li", "2a", -0.007, 0, 0.4995], ["Li", "2a", 0.3377, 0, 0.896], ["Li", "2a", 0.6534, 0, 0.404], ["Ni", "2a", 0.8272, 0, 0.7191], ["Ni", "4b", 0.4103, 0.2473, 0.2212], ["Co", "2a", 0.1643, 0, 0.219], ["Co", "4b", 0.0806, 0.2532, 0.7199], ["Sn", "2a", 0.319, 0, 0.499], ["Sn", "2a", 0.6692, 0, 0.9933], ["O", "2a", -0.001, 0, 0.3114], ["O", "2a", -0.005, 0, 0.8132], ["O", "2a", 0.1485, 0, 0.6079], ["O", "2a", 0.326, 0, 0.121], ["O", "2a", 0.4724, 0, 0.3442], ["O", "2a", 0.5163, 0, 0.839], ["O", "2a", 0.6636, 0, 0.619], ["O", "2a", 0.8455, 0, 0.1038], ["O", "4b", 0.0868, 0.2352, 0.1057], ["O", "4b", 0.2428, 0.2741, 0.8327], ["O", "4b", 0.2407, 0.2246, 0.3419], ["O", "4b", 0.4136, 0.2656, 0.6088]], "relaxed_in": "r²SCAN+U (U = 2.4 eV on Ni and 2.3 eV on Co)", "before_relaxation": {"source": "a calculated one from the Materials Project", "space_group": "Cm", "cell": {"a": 10.269, "b": 5.767, "c": 9.566, "beta": 92.46}, "sites": [["Li", "2a", 0, 0, 0], ["Li", "2a", 0.001, 0, 0.4993], ["Li", "2a", 0.3299, 0, 0.8972], ["Li", "2a", 0.6574, 0, 0.3992], ["Ni", "2a", 0.8295, 0, 0.7196], ["Ni", "4b", 0.4125, 0.2477, 0.2202], ["Co", "2a", 0.1667, 0, 0.2206], ["Co", "4b", 0.0845, 0.2539, 0.7212], ["Sn", "2a", 0.331, 0, 0.4985], ["Sn", "2a", 0.6678, 0, 0.9977], ["O", "2a", 0.0048, 0, 0.3097], ["O", "2a", 0.0134, 0, 0.8117], ["O", "2a", 0.1578, 0, 0.612], ["O", "2a", 0.3238, 0, 0.1217], ["O", "2a", 0.4767, 0, 0.3379], ["O", "2a", 0.514, 0, 0.8353], ["O", "2a", 0.6471, 0, 0.6187], ["O", "2a", 0.8462, 0, 0.104], ["O", "4b", 0.0857, 0.235, 0.1072], ["O", "4b", 0.2322, 0.2679, 0.8407], ["O", "4b", 0.2457, 0.2224, 0.3439], ["O", "4b", 0.4247, 0.2622, 0.6049]]}}, "notes_on_the_results": {"notes": ["Through its 4 O, each Li shares edges with 0 to 2 Ni and 0 to 2 Co, and corners with 1 to 5 Ni, 1 to 5 Co and 3 Sn. Through its 6 O, Ni1 shares edges with 1 Li, 4 Co and 1 Sn, and corners with 4 Li and 2 Sn. Through its 6 O, Ni2 shares edges with 1 Li, 2 Ni, 2 Co and 1 Sn, and corners with 4 Li and 2 Sn. Through its 6 O, Co1 shares edges with 1 Li, 4 Ni and 1 Sn, and corners with 4 Li and 2 Sn. Through its 6 O, Co2 shares edges with 1 Li, 2 Ni, 2 Co and 1 Sn, and corners with 4 Li and 2 Sn. Through its 6 O, Sn1 shares edges with 2 Ni and 1 Co, and corners with 6 Li, 2 Ni and 4 Co. Through its 6 O, Sn2 shares edges with 1 Ni and 2 Co, and corners with 6 Li, 4 Ni and 2 Co.", "The formation energy is relative to bcc Li, Ni's fitted energy, Co's fitted energy, grey Sn and O₂'s fitted energy.", "Occupations of the d shells' natural orbitals, out of 1 for each spin, with U = 2.3 eV on Co and 2.4 eV on Ni: Ni1, majority 1.00 × 3, 0.55, 0.54 and minority 1.00 × 3, 0.52 × 2; Ni2, majority 1.00 × 2, 0.99 × 2, 0.59 and minority 1.00 × 2, 0.99, 0.35, 0.24; Co1, majority 1.00, 0.99 × 2, 0.55, 0.51 and minority 0.99 × 2, 0.50, 0.34, 0.19; Co2, 0.99 × 2, 0.98, 0.34, 0.33 in both spins.", "The electrons with a U may settle in several states, and this is the lowest that a search found in this cell.", "The band gap is indirect, from the zone-boundary point k = (0, 0, 0.5) to a point near k = (0.02, 0.43, −0.04). Both edges of the gap belong to the majority spin. The least direct gap within one spin lies at a point near k = (0, 0.34, 0). Here k is in the reciprocal axes of the conventional cell."]}, "run_times": {"relaxation_and_ground_state": ["The learned potential PET-OMat, first guess at the structure, which DFT may not use (28 atoms): 6 s on 4 vCPUs (AMD EPYC).", "r²SCAN+U single point, 85 runs: from 17 s (28 atoms, 72 k-points, light settings) to 8.5 min (56 atoms, 72 k-points, spin-polarised, light settings) on 16 vCPUs, summing to 1.8 h.", "r²SCAN+U single point, 2 runs (28 atoms, 24 k-points, spin-polarised, light settings): 58 to 77 s each on 4 vCPUs (Intel Xeon).", "r²SCAN+U search for the lowest filling of the orbitals, 3 runs (28 atoms, spin-polarised, light settings): from 66 s (16 k-points) to 16 min (15 k-points) on 4 vCPUs (Intel Xeon), summing to 28 min.", "r²SCAN+U relaxation, 9 runs (28 atoms): from 20 s (144 k-points, 2 steps) to 19 min (128 k-points, spin-polarised, 15 steps) on 16 vCPUs, summing to 51 min.", "r²SCAN+U single point (28 atoms, 36 k-points, spin-polarised): 2.9 min on 16 vCPUs (Intel Xeon).", "r²SCAN+U single point with band energies, 4 runs (28 atoms, spin-polarised): from 28 s (50 k-points, bands at 18 k-points) to 2.3 min (160 k-points, bands at 145 k-points) on 16 vCPUs (Intel Xeon), summing to 7.2 min.", "r²SCAN+U+SOC single point with band energies (28 atoms, 50 k-points, bands at 18 k-points): 3.6 min on 16 vCPUs (Intel Xeon).", "Together these used 48 vCPU-hours."]}}